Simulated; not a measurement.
{"formula": "Rb4AuHBr2", "space_group": "P2/m", "property": "refractive index and optical absorption", "method": {"name": "r²SCAN+rVV10 by independent particles, moved to HSE06's gap, without excitons, local fields, phonons or spin–orbit coupling", "program": "dft", "known_error": "In our tests on 54 crystals with direct gaps over 1.2 eV, it missed the refractive index measured below the gap by 3% on average, while Abbe numbers were about a quarter too high, and absorption near the edge was often only half the measured."}, "notes": ["If p, d or f levels of Au form a band edge, spin–orbit coupling mixes them, which can brighten a weak or forbidden transition, though not one that parity forbids, and can shrink the spread between polarisations.", "The onsets share the error of HSE06's gap. In our tests on 150 semiconductors to which it gave 1 to 4 eV, HSE06 missed the measured gap by 0.3 eV on average, and was up to about 1 eV too narrow in ionic ones.", "Coordinates of k are in the reciprocal axes of the conventional cell.", "The remaining notes are on the crystal's structure and ground state.", "In our tests on compounds of Rh, Ir, Pd, Pt or Au with oxygen or a halogen, the gap in r²SCAN+rVV10 was typically 30 to 50% narrower than HSE06's, which may itself be too wide.", "With spin–orbit coupling a gap in r²SCAN+rVV10 is usually too narrow, so it needn't be nearer the real one than the gap without."], "caution": "Some of these results are doubtful; see the notes after them.", "values": {"refractive_index_at_long_wavelengths": 1.73, "electronic_permittivity": 2.99, "refractive_index_at_589_nm": 1.79, "refractive_index_at_589_nm_by_polarisation": {"perpendicular to the bc plane": 1.78, "along c": 1.79, "along b": 1.8}, "birefringence_at_long_wavelengths": 0.011, "birefringence_at_589_nm": 0.019, "abbe_number": 16, "onset_of_direct_absorption_at_1_per_μm_eV": 3.63, "onset_above_band_gap_eV": 0.17, "onset_of_direct_absorption_at_10_per_μm_eV": 4.18, "direct_absorption_at_589_nm_per_μm": 0, "efficiency_of_an_ideal_solar_cell_0.5_μm_thick_by_direct_absorption_percent": 0.9}, "structure": {"cell": {"a": 8.204, "b": 4.713, "c": 8.219, "beta": 109.2}, "sites": [["Rb", "2m", 0.2331, 0, 0.7323], ["Rb", "2n", 0.2407, 0.5, 0.2613], ["Au", "1a", 0, 0, 0], ["H", "1f", 0, 0.5, 0.5], ["Br", "1e", 0.5, 0.5, 0], ["Br", "1g", 0.5, 0, 0.5]], "relaxed_in": "r²SCAN+rVV10", "starting_structure": "a calculated one from the Alexandria database"}, "ground_state": {"method": "r²SCAN+rVV10", "program": "dft", "energy_above_hull_meV_per_atom": 58, "magnetic_order": "none"}, "notes_on_the_results": {"notes": ["Every transition is moved up by 0.62 eV, which makes the least direct gap 3.46 eV, as in HSE06. That is also its band gap.", "The transition across r²SCAN+rVV10's least direct gap, at the zone-boundary point k = (0, 0.5, 0.5), is weak: its Kane energy 2|p|²/m is 0.26 eV, as a mean over polarisations. The first transition at that point whose mean Kane energy is 1 eV or more lies 0.73 eV higher.", "Some polarisation reaches 1 per μm at 3.49 eV, and at 3.90 eV all of them do, a spread of 0.40 eV. The first polarisation lies at 17° from c and the last perpendicular to the bc plane, 74° apart.", "Up to 10 eV, the mean ε₂, smoothed by 0.1 eV, has peaks of 2.1 at 4.5 eV, 4.2 at 5.5 eV and 2.2 at 7.9 eV.", "Spin–orbit coupling, which is left out, narrows the least direct gap by 0.10 eV, and may move the onsets by as much."]}, "run_times": {"this_property": ["HSE06 single point with band energies (8 atoms, 45 k-points, bands at 8 k-points): 15 s on 16 vCPUs (Intel Xeon).", "r²SCAN+rVV10 single point with independent-particle optics (8 atoms, 54 k-points, 86 bands, k·p interpolation between the k-points): 62 s on 4 vCPUs (Intel Xeon).", "r²SCAN+rVV10 single point with independent-particle optics (8 atoms, 54 k-points, 1 k-point for the optics, 21 empty bands): 36 s on 4 vCPUs (Intel Xeon).", "Together these used 11 vCPU-minutes."]}}